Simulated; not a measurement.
{"formula": "CoAl2", "space_group": "Fd-3m", "property": "optical response and colour of a metal", "method": {"name": "r²SCAN", "program": "dft", "known_error": "In our tests on 21 metals, its reflectance near 633 nm missed the measured one by 4 percentage points in the median, but by 19 to 28 in copper, TiN and AuAl₂, and in an earlier test by 38 in VN."}, "notes": ["The spectrum is that of independent particles, without local fields or spin–orbit coupling. The free electrons' damping isn't calculated, but taken as 0.1 eV. The transitions between bands are smeared by 0.1 eV, and their lifetimes, which would smooth peaks and dips, are left out.", "A reflectance is a flat surface's at normal incidence, and the colour is that of its mirror reflection in daylight. They and ε are means over polarisations. The film is free-standing and has that mean ε, and the sunlight is AM1.5G. The sphere is far smaller than the wavelength, and a value for a range is a mean over photon energy. The dip is the lowest clear local minimum from 390 to 750 nm, and its place is only rough.", "The lowest plasmon is taken as the first energy at which ε₁ rises through zero with an ε₂ under 2, or under 5 if that zero is sharp. The strongest peak of energy loss can lie far higher. Over 8 eV ε₁ often grazes zero, so the plasmon can be many eV wide, and another zero could have counted. Its energy hasn't been tested against measurement.", "The remaining notes are on the crystal's structure and ground state.", "r²SCAN puts the magnetic metals Cr, Fe and Co too low in energy beside many of their compounds, so one that has been made can seem unstable, most of all where that element is among its competing phases."], "structure": {"origin_choice": 2, "cell": {"a": 10.777}, "sites": [["Co", "32e", 0.2185, 0.2185, 0.2185], ["Al", "16c", 0, 0, 0], ["Al", "48f", 0.4257, 0.125, 0.125]], "relaxed_in": "r²SCAN", "starting_structure": "a calculated one from the Alexandria database"}, "values": {"unscreened_plasma_energy_of_free_electrons_eV": 3.57, "lowest_plasmon_eV": 18.28, "interband_onset_eV": null, "reflectance_percent": {"450 nm": 44, "550 nm": 46, "633 nm": 52, "650 nm": 53}, "permittivity_at_633_nm": {"ε1": 1.3, "ε2": 19}, "dip_in_reflectance": {"wavelength_nm": 410, "reflectance_percent": 40}, "interband_ε2": {"0.5 eV": 19, "0.75 eV": 6.3, "1 eV": 20, "1.25 eV": 36, "1.5 eV": 32, "2 eV": 18, "3 eV": 12, "5 eV": 11}, "colour_CIELAB": {"L*": 75, "a*": 1, "b*": 3, "C*": 3}, "sunlight_absorbed_by_an_opaque_piece_percent": 47, "daylight_through_a_10_nm_film_percent": 26, "absorption_of_a_small_sphere_in_water_um2_per_um3": {"400 to 700 nm": 14, "700 to 1350 nm": 4.1}, "mean_interband_ε2_from_800_to_2500_nm": 22}, "ground_state": {"method": "r²SCAN", "program": "dft", "energy_above_hull_meV_per_atom": 45, "magnetic_order": "none"}, "notes_on_the_results": {"notes": ["The DFT code found the electrons' ground state again for the spectrum, with its own PAW datasets, at the structure that an earlier build had relaxed. The spectrum's ε₁ includes, at each photon energy, the part from the empty bands above those that are summed, and from the atoms' cores where their datasets allow that.", "The mean ε₁ first rises through zero at 0.76 eV, but with an ε₂ of 9.2 that is too damped to count as a plasmon. The lowest zero that is sharp, or has little loss, is the plasmon at 18.28 eV.", "Up to 8 eV, the mean ε₂ of the transitions between bands has local peaks of 36 at 1.3 eV and 22 at 4.1 eV. It is already over 1 at 0.3 eV, the lowest energy that is looked at, so no onset is given. A clear window, in which it stays under 1 just above the plasmon, is looked for only where the plasmon lies under 5 eV.", "Between 0.5 and 5 eV, a small sphere of it in water absorbs with its most prominent peak at 0.74 eV, where its cross-section for each volume is 8.2 μm² per μm³ and ε is −2.3 + 9.5i. By 5 eV that cross-section has risen further, to 47. The sphere's plasmon needs ε₁ near −3.5 and a small ε₂."]}, "run_times": {"this_property": ["r²SCAN single point with independent-particle optics (24 atoms, 6×6×6 k-mesh, 140 empty bands, k·p interpolation between the k-points): 16 s on 16 vCPUs (Intel Xeon)."]}}